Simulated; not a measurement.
{"formula": "Zr5Co2Ga", "space_group": "I4/mcm", "property": "electric field gradients and quadrupole couplings", "method": {"name": "r²SCAN", "program": "dft", "known_error": "In our tests on 74 crystals, none a known magnet or with a U, 83 quadrupole couplings lay typically 10% from the measured ones, but small ones can be far off, and in four salts with nearly degenerate d orbitals Fe's Mössbauer splittings were mostly 1.6 to 3 times too large."}, "notes": ["The gradients are for atoms at rest. Vzz is the tensor's principal value of largest size. A coupling is the size of eQVzz/h, for the isotope's tabulated quadrupole moment Q (Stone, IAEA, INDC(NDS)-0833, 2021). A site's number counts its element's sites in the structure's order.", "The gradients are those of the magnetic state, whose order, uneven filling of the orbitals or slight distortion can give a site a gradient or an asymmetry that the structure's symmetry forbids. Where it makes a site's atoms differ, the largest is given. An NQR line leaves out the hyperfine field of that order, which would split it.", "The remaining notes are on the crystal's structure and ground state.", "r²SCAN puts the magnetic metals Cr, Fe and Co too low in energy beside many of their compounds, so one that has been made can seem unstable, most of all where that element is among its competing phases."], "caution": "Some of these results are doubtful; see the notes after them.", "values": {"sites": {"Zr1": {"Vzz_1e21_V_per_m2": 5.02, "asymmetry": 0.13, "isotope": "91Zr", "quadrupole_coupling_size_MHz": 21.4, "highest_NQR_line_MHz": 6.39}, "Zr2": {"Vzz_1e21_V_per_m2": 3.87, "asymmetry": 0.36, "isotope": "91Zr", "quadrupole_coupling_size_MHz": 16.5, "highest_NQR_line_MHz": 4.83}, "Co": {"Vzz_1e21_V_per_m2": 4.08, "asymmetry": 0.71, "isotope": "59Co", "quadrupole_coupling_size_MHz": 41.5, "highest_NQR_line_MHz": 8.42}, "Ga": {"Vzz_1e21_V_per_m2": -5.38, "asymmetry": 0.01, "Vzz_axis": "along c (towards a neighbouring Zr)", "isotope": "69Ga", "quadrupole_coupling_size_MHz": 22.2, "highest_NQR_line_MHz": 11.1}}}, "structure": {"cell": {"a": 7.222, "c": 11.565}, "sites": [["Zr", "4c", 0, 0, 0], ["Zr", "16l", 0.1584, 0.6584, 0.1405], ["Co", "8h", 0.3708, 0.8708, 0], ["Ga", "4a", 0, 0, 0.25]], "relaxed_in": "r²SCAN", "starting_structure": "a calculated one from the Alexandria database"}, "ground_state": {"method": "r²SCAN", "program": "dft", "energy_above_hull_meV_per_atom": 95, "magnetic_order": "antiferromagnetic"}, "notes_on_the_results": {"notes": ["By Löwdin's projections, Ga's p orbital along the axis of Vzz holds 1.01 electrons, and the two across it 0.92 each on average. These counts move charge from anions to cations, so they compare only between sites with like neighbours, and to about 0.03 electron. In our tests an imbalance of under 0.2 electron followed the gradient poorly.", "At Zr1, Zr2 and Co, a coarser mesh of k-points may change the gradient by up to a quarter, or by 0.04 × 10²¹ V/m² where it is small.", "The remaining notes are on the crystal's structure and ground state.", "DFT often gives a metal weak moments that the real one lacks, so this one's may not be real."]}, "run_times": {"this_property": ["r²SCAN single point with electric field gradients, 2 runs (32 atoms, spin-polarised): 1.9 min (90 k-points) and 3.2 min (150 k-points) on 16 vCPUs (Intel Xeon).", "r²SCAN single point (32 atoms, 150 k-points, spin-polarised): 83 s on 16 vCPUs (AMD EPYC).", "Together these used 1.7 vCPU-hours."]}}